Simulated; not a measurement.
{"material": "amorphous Si₅₀K₂₉B₂₁ oxide", "nominal_atomic_percent": {"B": 8.54, "K": 11.79, "O": 59.35, "Si": 20.33}, "how_its_cells_were_made": "The learned potential PET-MAD-S 1.6 cooled 6 melts of about 98 atoms (starting temperature 3900 to 4500 K) at 110 to 120 K/ps, with its pressure corrected to DFT's, to 45% of their starting temperature, and then to 300 K in a few ps. VASP, in r²SCAN+rVV10 without spin, then relaxed each glass's atoms and volume at 0 K. Springs kept the hot anions from pairing. So fast a quench leaves more disorder than a real glass has, and the composition may really crystallise or unmix.", "caution": "Some of these results are doubtful; see the notes after them.", "cell": "Number 3 of 6. One cell's values scatter about the glass's.", "atoms_in_the_cell": {"B": 8, "K": 12, "O": 58, "Si": 20}, "structure": {"method": "A learned potential's quench, last relaxed in r²SCAN+rVV10 by our DFT code.", "cubic_cell_side_angstrom": 11.648, "positions_angstrom": {"B": [[5.22, 7.85, 9.81], [3.44, 10.9, 9.3], [2.41, 3.21, 2.46], [8.25, 10.95, 1.26], [6.32, 2.04, 0.96], [10.44, 11.27, 7.27], [2.3, 10.14, 5.07], [4.01, 4.37, 3.79]], "K": [[11.17, 2.95, 1.31], [4.51, 1.09, 6.49], [5.24, 10.88, 3.27], [3.0, 0.79, 0.42], [0.6, 0.63, 3.97], [8.06, 1.55, 4.8], [7.62, 4.79, 10.74], [1.08, 8.94, 8.59], [6.71, 0.21, 10.07], [4.81, 9.06, 6.36], [7.14, 7.81, 2.99], [11.08, 11.51, 10.58]], "O": [[8.67, 9.1, 5.83], [7.63, 9.78, 8.17], [4.58, 4.81, 9.92], [9.7, 3.81, 6.31], [7.69, 10.24, 2.15], [10.35, 2.61, 3.94], [2.5, 7.04, 4.55], [10.54, 7.32, 9.65], [7.03, 3.07, 0.9], [6.68, 10.9, 5.88], [6.53, 2.74, 6.44], [4.45, 7.3, 10.8], [2.09, 9.14, 6.14], [4.64, 8.29, 3.46], [9.49, 6.63, 0.34], [9.69, 7.06, 7.19], [2.48, 6.43, 9.33], [10.85, 2.42, 8.22], [8.8, 0.0, 0.37], [10.71, 7.03, 2.75], [6.84, 4.89, 8.14], [7.11, 7.11, 6.41], [4.04, 3.58, 7.64], [3.86, 4.04, 5.1], [3.73, 3.38, 2.88], [3.04, 11.19, 5.07], [5.17, 7.32, 8.54], [1.55, 9.56, 3.99], [5.08, 5.86, 6.64], [9.15, 11.48, 6.73], [11.63, 7.62, 5.11], [0.33, 6.21, 7.88], [1.46, 4.08, 9.06], [2.43, 10.7, 10.04], [2.65, 7.02, 2.03], [4.46, 11.06, 8.58], [3.35, 2.43, 9.9], [8.34, 2.83, 8.45], [2.48, 5.41, 6.89], [0.47, 2.9, 5.94], [9.89, 4.88, 8.77], [2.86, 5.33, 0.07], [5.62, 0.98, 0.97], [10.73, 10.48, 8.27], [8.62, 8.9, 10.51], [7.57, 7.11, 8.87], [0.48, 6.14, 0.75], [0.87, 2.02, 10.74], [6.08, 8.87, 10.12], [4.39, 5.62, 3.4], [10.92, 8.51, 0.36], [11.42, 0.43, 6.58], [5.92, 2.68, 9.13], [1.71, 4.45, 2.26], [9.12, 6.79, 4.71], [1.64, 1.68, 8.09], [11.19, 5.07, 4.57], [1.81, 2.07, 2.27]], "Si": [[7.51, 8.66, 9.31], [3.58, 5.97, 10.44], [0.31, 1.83, 7.17], [4.45, 3.36, 9.19], [10.82, 3.55, 5.1], [1.72, 2.51, 9.53], [8.63, 7.53, 6.09], [6.32, 6.39, 7.69], [10.68, 6.57, 4.31], [1.96, 5.74, 1.34], [3.93, 4.77, 6.53], [1.69, 5.46, 8.28], [1.47, 8.2, 4.93], [7.95, 10.37, 6.62], [3.64, 7.09, 3.35], [9.8, 7.91, 10.94], [9.7, 3.49, 7.9], [10.89, 7.05, 1.18], [6.86, 3.27, 7.86], [10.45, 6.33, 8.37]]}}, "density": {"method": "The volume that VASP's r²SCAN+rVV10 gave after the learned potential's quench.", "known_error": "It was 4% from the measured density (root mean square) in 45 oxide glasses and dense films.", "g_per_cm3": 2.15}, "thermal_conductivity": {"method": "Calculated by the harmonic theory of Allen and Feldman, in r²SCAN+rVV10 without spin, by our plane-wave PAW DFT code. That relaxed the cell's atoms again at its volume, to 0.003 eV/Å, and found its force constants by perturbation theory, at 500 eV and Γ. They were interpolated to 4×4×4 wavevectors, with the long-ranged forces of the Born charges. A mode's diffusivity sums its couplings to the others by the heat flux, and we gave that sum's delta function a Gaussian's standard deviation of 1.3 meV, which is four spacings of the lower half of the modes. The modes have Bose–Einstein statistics, and the structure is frozen at every temperature. Anharmonicity, the long free paths of sound waves, any electrons' heat and a film's interfaces are left out.", "known_error": "It usually reads low, and it failed its check on films. For about 55 bulk oxide glasses at room temperature, it gave a median 0.8 of the measured value, and 0.65 to 1.1 for eight in ten. About a quarter of those were measured as diffusivities, which we multiplied by our own heat capacities. For 19 oxide and nitride films the median was 0.8 too, but that range was 0.5 to 1.6, and it predicted the changes between one laboratory's films no better than assuming none. In–Zn and In–Ga–Zn oxides read 0.45 to 0.75, and no oxide of Hf or Zr could be checked. Other temperatures are nearly unchecked, and the cold values can be much lower still, as Si₃N₄'s was at 100 K.", "cautions": ["Some of these results are doubtful; see the notes after them."], "at_300_k_w_per_m_k": 0.52, "along_x_y_and_z_at_300_k_w_per_m_k": [0.65, 0.376, 0.535], "by_temperature_w_per_m_k": {"100 K": 0.308, "150 K": 0.391, "200 K": 0.448, "250 K": 0.489, "300 K": 0.52, "400 K": 0.564, "500 K": 0.592, "600 K": 0.611}, "notes_on_the_results": {"cautions": ["In this cell, some interpolated modes away from Γ are imaginary, and are left out."]}}, "dielectric_response": {"method": "Perturbation theory in r²SCAN+rVV10 by our DFT code, on a shifted 2×2×2 mesh, with the ions' part from the harmonic modes at Γ. One soft mode can dominate that part in a cell.", "known_error": "These weren't themselves checked against measurements. In 356 oxide cells both constants were a median 2% above those of a method in VASP, whose static constant erred by about 25% against measured oxides. That one was 1.6 to 1.8 times too high for five of nine films with much La or Zr, and only 0.4 to 0.6 of the four highest measured constants, those of Nb₂O₅, SrTa₂O₆, LaLuO₃ and a bismuth borate.", "electronic_dielectric_constant": 2.12, "static_dielectric_constant": 5.31, "mean_born_charges_e": {"B": 1.68, "K": 1.17, "O": -1.52, "Si": 3.03}}, "notes_on_the_results": {"caution": ["In this cell, as last relaxed in r²SCAN+rVV10 by our DFT code, boron has only two neighbours within 2 Å at 3 of 8 sites. The learned potential's fast quench often leaves such atoms, which a real glass needn't have. In r²SCAN+rVV10, cells with them typically have a harmonic mode at 1,800 to 2,100 cm⁻¹, which cells without them lack."]}, "run_times": ["r²SCAN+rVV10 relaxation, perturbation theory with a field and Allen–Feldman sums in our DFT code (98 atoms): 481 s on 16 vCPUs (AMD EPYC)."]}